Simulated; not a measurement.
{"formula": "Ba2RhAu3Sn4", "space_group": "P-4m2", "property": "relaxed structure and formation energy", "method": {"name": "r²SCAN", "program": "dft", "known_error": "On alloys and other crystals with few anions or none in our tests, it missed measured formation enthalpies by 0.05 eV per atom and volumes by 1.5% on average. Its competing phases and elements may have used any of our builds. Put on one zero, their energies agreed within 0.13 meV per atom in nine of ten, but about one magnetic run in fifty ended in another state."}, "notes": ["A learned potential took the relaxation's first steps, and DFT finished it. No distortion of lower symmetry was looked for, except any that an order of spins or orbitals brings, so the crystal may be unstable against one.", "The values with spin–orbit coupling rest on a further run, with no atom moved. All the others leave it out.", "The hull is built from a list of measured and predicted phases of these elements, in the same method. Most of those were relaxed by a learned potential and then loosely by DFT, which in a few left the potential's cell as it was.", "In our tests the cohesive energies of 22 transition metals missed by 0.4 eV per atom on average, and a compound carries its elements' errors in proportion.", "The states at the Fermi level are averaged over about 0.1 eV.", "A label such as Au1 counts that element's sites, in the structure's order.", "The formation energy is relative to bcc Ba, fcc Rh, fcc Au and grey Sn.", "Our list of phases has no other structure of this formula, so none was compared.", "r²SCAN puts grey tin, the reference for Sn, about 0.1 eV per atom too far below white tin, the metal (against the real difference in Mehl et al., arXiv:2010.07168). So a metal's formation energy can be about 0.1 eV too high for each Sn atom, as our fit to measured intermetallics also finds, with a wide scatter. That changes its energy above the hull only where elemental Sn is a competing phase."], "structure": {"cell": {"a": 4.795, "c": 11.149}, "sites": [["Ba", "2g", 0, 0.5, 0.2435], ["Rh", "1a", 0, 0, 0], ["Au", "1b", 0.5, 0.5, 0], ["Au", "2g", 0, 0.5, 0.6366], ["Sn", "1c", 0.5, 0.5, 0.5], ["Sn", "1d", 0, 0, 0.5], ["Sn", "2g", 0, 0.5, 0.8864]], "relaxed_in": "r²SCAN", "before_relaxation": {"source": "a calculated one from the Alexandria database", "space_group": "P-4m2", "cell": {"a": 4.843, "c": 11.23}, "sites": [["Ba", "2g", 0, 0.5, 0.2415], ["Rh", "1a", 0, 0, 0], ["Au", "1b", 0.5, 0.5, 0], ["Au", "2g", 0, 0.5, 0.6379], ["Sn", "1c", 0.5, 0.5, 0.5], ["Sn", "1d", 0, 0, 0.5], ["Sn", "2g", 0, 0.5, 0.8871]]}}, "values": {"formation_energy_eV_per_atom": -0.621, "energy_above_hull_meV_per_atom": 39, "cohesive_energy_eV_per_atom": 3.9, "band_gap_eV": 0.0, "states_at_fermi_level_per_eV_per_atom": 0.56, "unenhanced_sommerfeld_coefficient_mJ_per_K2_per_mol_of_atoms": 1.32, "density_g_per_cm3": 9.35, "volume_Å3_per_atom": 25.64, "magnetic_order": "none", "formation_energy_with_spin_orbit_eV_per_atom": -0.63, "band_gap_with_spin_orbit_eV": 0.0, "states_at_fermi_level_with_spin_orbit_per_eV_per_atom": 0.55, "dimensions_of_bonding": 3, "is_polar": false, "nearest_neighbours_Å": {"Au–Sn": 2.71, "Rh–Sn": 2.71, "Ba–Rh": 3.62}, "neighbours": {"Ba": "2 Rh at 3.62 Å, 6 Au (2 at 3.62 and 4 at 3.64 Å) and 8 Sn (4 at 3.69 and 4 at 3.73 Å) [1 more Sn at 3.98 Å]", "Rh": "4 Sn at 2.71 Å, 4 Au at 3.39 Å and 4 Ba at 3.62 Å", "Au1": "4 Sn at 2.71 Å, 4 Rh at 3.39 Å and 4 Ba at 3.62 Å", "Au2": "5 Sn (1 at 2.78 and 4 at 2.84 Å) and 4 Ba at 3.64 Å", "Sn1 and Sn2": "4 Au at 2.84 Å, 4 Sn at 3.39 Å and 4 Ba at 3.73 Å [distorted cuboctahedron]", "Sn3": "2 Rh at 2.71 Å, 3 Au (2 at 2.71 and 1 at 2.78 Å) and 4 Ba at 3.69 Å [1 more Ba at 3.98 Å]"}, "lowest_mixture_of_other_formulas": [{"formula": "BaAu2Sn2", "space_group": "P4/nmm", "share_of_atoms": 0.5, "formation_energy_eV_per_atom": -0.641}, {"formula": "BaAuSn", "space_group": "Imm2", "share_of_atoms": 0.3, "formation_energy_eV_per_atom": -0.807, "structure_is_from": "OQMD"}, {"formula": "RhSn", "space_group": "Pnma", "share_of_atoms": 0.2, "formation_energy_eV_per_atom": -0.488, "structure_is_by_analogy": true}], "energy_above_that_mixture_meV_per_atom": 39}, "notes_on_the_results": {"notes": ["The RhSn in the mixture lies 27 meV per atom below a measured form, which is in space group P2_13 (COD 1538742).", "No lower state came from starting with parallel or opposed spins."]}, "run_times": {"relaxation_and_ground_state": ["The learned potential PET-MAD, first guess at the structure, which DFT may not use (10 atoms): 11 s on 4 vCPUs (AMD EPYC).", "r²SCAN single point, 6 runs (10 atoms): from 12 s (128 k-points, light settings) to 30 s (384 k-points) on 4 vCPUs (AMD EPYC), summing to 2.2 min.", "r²SCAN single point, 3 runs (20 atoms, 64 k-points, spin-polarised, light settings): 18 to 21 s each on 16 vCPUs (AMD EPYC), summing to 59 s.", "r²SCAN relaxation (10 atoms, 144 k-points, 5 steps): 35 s on 4 vCPUs (AMD EPYC).", "r²SCAN relaxation (10 atoms, 384 k-points, 3 steps): 16 s on 16 vCPUs (AMD EPYC).", "r²SCAN single point with band energies (10 atoms, 192 k-points, bands at 101 k-points): 21 s on 16 vCPUs (AMD EPYC).", "r²SCAN single point with density of states (10 atoms, 72 k-points, 576-point k-mesh for the density of states): 31 s on 4 vCPUs (AMD EPYC).", "r²SCAN+SOC single point with density of states (10 atoms, 72 k-points, 576-point k-mesh for the density of states): 38 s on 16 vCPUs (AMD EPYC).", "Together these used 50 vCPU-minutes."]}}